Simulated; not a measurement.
{"formula": "CaWO4", "space_group": "Cmc2_1", "property": "electronic permittivity and Born charges", "method": {"name": "HSE06 perturbation theory, with the ions held, on the structure from r²SCAN", "program": "dft", "known_error": "In our tests of HSE06 on 19 crystals without moments, the electronic permittivity was typically 2% from the measured one, and at worst 35% too low."}, "notes": ["The indices and the reflectance, at normal incidence, hold well below the gap and above the vibrations, and the polarisability is by Clausius and Mossotti's relation. A single permittivity is a mean over directions, and the single index and the reflectance follow from the mean electronic permittivity. The principal indices are listed lowest first, and the birefringence is their spread.", "Tensors have x along a and y in the plane of a and b, and a Born tensor is that of the atom at its site's listed position, with a row for each direction of the field. An element's sites are numbered in the structure's order.", "The values leave out spin–orbit coupling.", "The remaining notes are on the crystal's structure and ground state.", "The gap in r²SCAN is typically 20 to 30% too narrow, by our tests."], "caution": "Some of these results are doubtful; see the notes after them.", "structure": {"cell": {"a": 3.822, "b": 14.762, "c": 5.465}, "sites": [["Ca", "4a", 0, 0.1806, 0], ["W", "4a", 0, 0.4105, 0.0505], ["O", "4a", 0, 0.0865, 0.5879], ["O", "4a", 0, 0.3059, 0.2566], ["O", "4a", 0, 0.3418, 0.7792], ["O", "4a", 0, 0.4785, 0.389]], "relaxed_in": "r²SCAN", "starting_structure": "a calculated one from the Alexandria database"}, "values": {"electronic_permittivity": 4.38, "refractive_index": 2.09, "principal_refractive_indices": [2.049, 2.052, 2.172], "birefringence": 0.123, "reflectance_below_the_gap": 0.125, "electronic_polarisability_Å3_per_formula_unit": 9.74, "electronic_permittivity_tensor": [[4.72, 0, 0], [0, 4.21, 0], [0, 0, 4.2]], "born_charges_e": [{"site": "Ca", "mean": 2.69, "tensor": [[2.49, 0, 0], [0, 2.84, 0.37], [0, 0.04, 2.75]]}, {"site": "W", "mean": 8.19, "tensor": [[9.93, 0, 0], [0, 7.29, 0.51], [0, -0.81, 7.36]]}, {"site": "O1", "mean": -3.21, "tensor": [[-7.23, 0, 0], [0, -1.09, 0.04], [0, -0.15, -1.32]]}, {"site": "O2", "mean": -2.65, "tensor": [[-2.05, 0, 0], [0, -3.37, 0.8], [0, 1.07, -2.53]]}, {"site": "O3", "mean": -2.24, "tensor": [[-1.57, 0, 0], [0, -2.21, -1.16], [0, -1.22, -2.92]]}, {"site": "O4", "mean": -2.78, "tensor": [[-1.57, 0, 0], [0, -3.45, -1.88], [0, -2.26, -3.33]]}]}, "measured": ["Measured on CaWO4 (I41/a): electronic permittivity 3.5 (single crystal, along c).", "Measured on CaWO4 (scheelite, I41/a): electronic permittivity 3.65 (in the basal plane).", "Measured on CaWO4 (scheelite, I41/a): refractive index 1.918 (at 589 nm).", "Measured on CaWO4 (scheelite, I41/a): refractive index 1.92 (at 589 nm, mean index).", "Measured on CaWO4 (scheelite, I41/a): refractive index 1.9 (at 589 nm).", "Measured on CaWO4 (scheelite, I41/a): size of the birefringence 0.017 (at 589 nm).", "Measured on CaWO4 (scheelite, I41/a): size of the birefringence 0.016 (at 589 nm, natural)."], "ground_state": {"method": "r²SCAN", "program": "dft", "energy_above_hull_meV_per_atom": 102, "magnetic_order": "none"}, "notes_on_the_results": {"notes": ["Those differ slightly, which adds to the error of any difference between the runs, and can by itself fail a check.", "The field's first k-mesh was too coarse, so HSE06's response is from a finer one.", "The structure's stability wasn't tested in HSE06. In r²SCAN a vibration at Γ is imaginary, at 151i cm⁻¹.", "The remaining notes are on the crystal's structure and ground state.", "The crystal lies 102 meV per atom above another structure of this formula, a measured one (COD 9009627) in space group I4_1/a."]}, "run_times": {"this_property": ["HSE06 single point (12 atoms, 20 k-points): 27 s on 16 vCPUs (Intel Xeon).", "HSE06 DFPT permittivity and Born charges with their ground state (12 atoms, 20 k-points): 4.2 min on 16 vCPUs (Intel Xeon).", "HSE06 DFPT permittivity and Born charges with their ground state (12 atoms, 72 k-points, further k-points of its own for the field's response): 2.3 min on 16 vCPUs (Intel Xeon).", "Together these used 1.8 vCPU-hours."]}}